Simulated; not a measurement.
{"formula": "Sc2Mg3In", "space_group": "Fmmm", "property": "relaxed structure and formation energy", "method": {"name": "r²SCAN", "program": "dft", "known_error": "On alloys and other crystals with few anions or none in our tests, it missed measured formation enthalpies by 0.05 eV per atom and volumes by 1.5% on average. Its competing phases and elements may have used any of our builds. Put on one zero, their energies agreed within 0.13 meV per atom in nine of ten, but about one magnetic run in fifty ended in another state."}, "notes": ["A learned potential took the relaxation's first steps, and DFT finished it. No distortion of lower symmetry was looked for, except any that an order of spins or orbitals brings, so the crystal may be unstable against one.", "The hull is built from a list of measured and predicted phases of these elements, in the same method. Most of those were relaxed by a learned potential and then loosely by DFT, which in a few left the potential's cell as it was.", "In our tests the cohesive energies of 22 transition metals missed by 0.4 eV per atom on average, and a compound carries its elements' errors in proportion.", "The states at the Fermi level are averaged over about 0.1 eV.", "A label such as Sc1 counts that element's sites, in the structure's order.", "The formation energy is relative to hcp Sc (ferromagnetic in r²SCAN, unlike the real metal; the moments lower that metal by about 40 meV per Sc atom), hcp Mg and tetragonal In.", "Our list of phases has no other structure of this formula, so none was compared."], "caution": "Some of these results are doubtful; see the notes after them.", "values": {"formation_energy_eV_per_atom": -0.182, "energy_above_hull_meV_per_atom": 58, "cohesive_energy_eV_per_atom": 2.78, "band_gap_eV": 0.0, "states_at_fermi_level_per_eV_per_atom": 0.69, "unenhanced_sommerfeld_coefficient_mJ_per_K2_per_mol_of_atoms": 1.63, "density_g_per_cm3": 3.37, "volume_Å3_per_atom": 22.83, "magnetic_order": "ferromagnetic", "kind_of_order_is_decided_in_this_method": false, "net_moment_μB_per_formula_unit": 0.84, "dimensions_of_bonding": 3, "is_polar": false, "nearest_neighbours_Å": {"Mg–In": 2.84, "Mg–Mg": 2.84, "Sc–Sc": 3.2}, "neighbours": {"Sc1": "2 Sc at 3.23 Å, 8 Mg at 3.28 Å and 4 In at 3.29 Å", "Sc2": "2 Sc at 3.20 and 3.26 Å, 2 In at 3.25 Å and 10 Mg (4 at 3.27, 2 at 3.29 and 4 at 3.30 Å)", "Mg1": "3 In (1 at 2.86 and 2 at 3.23 Å), 2 Mg at 2.88 Å and 6 Sc (4 at 3.28 and 2 at 3.29 Å)", "Mg2": "4 Mg (1 at 2.84, 1 at 2.88 and 2 at 3.23 Å), 1 In at 2.84 Å and 6 Sc (2 at 3.27, 2 at 3.28 and 2 at 3.30 Å)", "In": "5 Mg (2 at 2.84, 1 at 2.86 and 2 at 3.23 Å) and 6 Sc (2 at 3.25 and 4 at 3.29 Å)"}, "lowest_mixture_of_other_formulas": [{"formula": "Sc2MgIn", "space_group": "Cmcm", "share_of_atoms": 0.667, "formation_energy_eV_per_atom": -0.36, "structure_is_from": "OQMD"}, {"formula": "Mg", "share_of_atoms": 0.333}], "energy_above_that_mixture_meV_per_atom": 58}, "structure": {"cell": {"a": 6.458, "b": 9.914, "c": 17.114}, "sites": [["Sc", "8f", 0.25, 0.25, 0.25], ["Sc", "8g", 0.2477, 0, 0], ["Mg", "8i", 0, 0, 0.3328], ["Mg", "16m", 0, 0.2489, 0.0829], ["In", "8i", 0, 0, 0.1654]], "relaxed_in": "r²SCAN", "before_relaxation": {"source": "a calculated one from the Alexandria database", "space_group": "Fmmm", "cell": {"a": 6.432, "b": 9.978, "c": 17.166}, "sites": [["Sc", "8f", 0.25, 0.25, 0.25], ["Sc", "8g", 0.2477, 0, 0], ["Mg", "8i", 0, 0, 0.3331], ["Mg", "16m", 0, 0.25, 0.0827], ["In", "8i", 0, 0, 0.1653]]}}, "notes_on_the_results": {"notes": ["The magnetic order is undecided, since the lowest states are too close to rank with confidence. DFT often gives a metal weak moments that the real one lacks, so this one's may not be real."]}, "run_times": {"relaxation_and_ground_state": ["The learned potential PET-MAD, first guess at the structure, which DFT may not use (12 atoms): 17 s on 4 vCPUs (AMD EPYC).", "r²SCAN single point, 5 runs (12 atoms): from 9 s (135 k-points, light settings) to 33 s (120 k-points, spin-polarised, light settings) on 4 vCPUs (AMD EPYC), summing to 2.0 min.", "r²SCAN single point, 18 runs (spin-polarised): from 9 s (24 atoms, 60 k-points, light settings) to 2.9 min (24 atoms, 192 k-points) on 16 vCPUs (AMD EPYC), summing to 10 min.", "r²SCAN relaxation (12 atoms, 189 k-points, spin-polarised, 5 steps): 29 s on 16 vCPUs (AMD EPYC).", "r²SCAN single point with band energies (12 atoms, 384 k-points, bands at 147 k-points, spin-polarised): 40 s on 16 vCPUs (AMD EPYC).", "Together these used 3.2 vCPU-hours."]}}